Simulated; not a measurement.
{"formula": "Ca2CoRhO6", "space_group": "P-1", "property": "phonon spectrum", "method": {"name": "harmonic phonons by finite displacements in r²SCAN+U", "program": "Our DFT code for the forces and phonopy 4.13 for the interpolation, with our own scripts for the force constants and sums", "known_error": "In our tests of r²SCAN, 11 of 136 crystals with a measured structure had an imaginary mode, and in 7 crystals whose lowest mode was at 20i to 73i cm⁻¹, VASP's lay within 9 cm⁻¹ of it."}, "notes": ["The force constants are from frozen waves at 8 distinct wavevectors, on a superlattice that is at least 10 Å across.", "In its magnetic state the force constants repeat in a cell 2 times the primitive one, in which modes are counted.", "The electrons are smeared by 0.15 eV, which weakens any anomaly that comes from the Fermi surface.", "The modes are counted in a larger cell than the crystal's primitive one, and each wave holds several of the crystal's own. So Γ, the zone's boundary and a wave that doubles the cell are here the larger cell's, and no frequency counts as the crystal's value at one of those.", "r²SCAN can invent an imaginary mode in a magnetic metal: in our test it gave a stable ferromagnet (hcp Co) a large one, in two programs.", "The k-points can move a metal's low modes far: in our tests a denser mesh raised one by half in one metal, and made a large imaginary one real in another.", "A negative frequency is an imaginary one.", "Wavevectors q are in the reciprocal axes of the conventional cell.", "The remaining notes are on the crystal's structure and ground state.", "r²SCAN+U can choose the wrong magnetic order, or give one to a crystal that really has none."], "caution": "Some of these results are doubtful; see the notes after them.", "values": {"has_imaginary_modes": true, "most_imaginary_frequency_cm-1": -121, "most_imaginary_at": "q = (1/2, −1/2, 0), in the larger cell", "highest_frequency_cm-1": 704, "dispersion_in_the_larger_cell_cm-1": {"(ζ, 0, 0)": {"ζ = 0": [0, 0, 0, 97, 106, 107, 118, 133, 134, 143, 146, 157, 160, 167, 177, 184, 195, 202, 213, 221, 223, 225, 233, 248, 258, 263, 265, 273, 282, 292, 293, 304, 305, 314, 342, 346, 356, 358, 370, 378, 379, 387, 401, 409, 410, 432, 442, 447, 455, 499, 561, 561, 568, 569, 578, 583, 605, 613, 669, 703], "ζ = 1/4*": [42, 70, 93, 105, 111, 116, 124, 125, 131, 144, 150, 164, 166, 174, 177, 183, 194, 196, 203, 206, 212, 228, 238, 247, 255, 257, 263, 270, 292, 301, 305, 308, 313, 323, 333, 336, 346, 360, 366, 369, 379, 394, 397, 407, 423, 428, 433, 449, 481, 510, 545, 557, 562, 573, 589, 590, 607, 624, 687, 702], "ζ = 1/2": [47, 71, 75, 93, 104, 115, 115, 127, 149, 154, 158, 162, 171, 180, 192, 193, 204, 211, 219, 220, 224, 227, 233, 247, 249, 258, 270, 271, 272, 293, 296, 304, 308, 319, 331, 344, 349, 354, 355, 368, 376, 382, 402, 409, 413, 423, 449, 451, 502, 528, 534, 547, 559, 564, 602, 607, 619, 635, 698, 704]}, "(0, ζ, 0)": {"ζ = 0": [0, 0, 0, 97, 106, 107, 118, 133, 134, 143, 146, 157, 160, 167, 177, 184, 195, 202, 213, 221, 223, 225, 233, 248, 258, 263, 265, 273, 282, 292, 293, 304, 305, 314, 342, 346, 356, 358, 370, 378, 379, 387, 401, 409, 410, 432, 442, 447, 455, 499, 561, 561, 568, 569, 578, 583, 605, 613, 669, 703], "ζ = 1/4*": [44, 70, 99, 102, 108, 118, 120, 128, 132, 133, 163, 164, 170, 171, 176, 180, 194, 200, 201, 203, 216, 224, 246, 248, 252, 261, 267, 274, 289, 292, 295, 301, 317, 329, 336, 341, 347, 364, 368, 374, 379, 386, 395, 401, 421, 438, 448, 458, 480, 510, 543, 556, 559, 567, 589, 592, 611, 624, 686, 703], "ζ = 1/2": [37, 63, 77, 105, 116, 122, 123, 140, 145, 149, 156, 161, 162, 167, 190, 194, 208, 211, 227, 230, 232, 234, 235, 244, 245, 250, 252, 268, 270, 288, 298, 307, 314, 327, 334, 341, 343, 357, 362, 373, 388, 397, 402, 408, 414, 425, 438, 474, 516, 524, 527, 537, 555, 557, 603, 605, 622, 636, 700, 704]}, "(0, 0, ζ)": {"ζ = 0": [0, 0, 0, 97, 106, 107, 118, 133, 134, 143, 146, 157, 160, 167, 177, 184, 195, 202, 213, 221, 223, 225, 233, 248, 258, 263, 265, 273, 282, 292, 293, 304, 305, 314, 342, 346, 356, 358, 370, 378, 379, 387, 401, 409, 410, 432, 442, 447, 455, 499, 561, 561, 568, 569, 578, 583, 605, 613, 669, 703], "ζ = 1/8*": [33, 42, 72, 90, 101, 106, 125, 133, 139, 141, 154, 156, 169, 173, 184, 189, 195, 198, 203, 207, 210, 223, 237, 245, 252, 258, 262, 266, 286, 290, 296, 304, 312, 319, 338, 349, 356, 358, 367, 374, 383, 384, 398, 402, 419, 433, 442, 454, 468, 504, 557, 562, 567, 572, 576, 579, 602, 614, 684, 703], "ζ = 1/4": [65, 67, 75, 80, 106, 111, 126, 130, 151, 154, 160, 162, 172, 173, 183, 188, 196, 200, 201, 203, 213, 213, 221, 223, 248, 253, 262, 264, 289, 293, 297, 311, 316, 317, 336, 351, 355, 357, 368, 371, 385, 385, 395, 396, 427, 436, 439, 451, 492, 512, 548, 561, 565, 570, 576, 579, 610, 611, 698, 700]}}, "density_of_states": {"bin_width_cm-1": 40, "percent_of_modes": [0, 2, 7, 10, 10, 9, 9, 8, 8, 7, 6, 4, 2, 3, 7, 3, 1, 3], "percent_imaginary": 0.7}, "mean_frequency_cm-1": null, "zero_point_energy_meV_per_atom": null, "vibrational_entropy_J_per_K_mol_atoms": null, "isochoric_heat_capacity_J_per_K_mol_atoms": null}, "structure": {"cell": {"a": 5.363, "b": 5.408, "c": 5.385, "alpha": 119.54, "beta": 118.94, "gamma": 90.78}, "sites": [["Ca", "2i", 0.2643, 0.7653, 0.5172], ["Co", "1a", 0, 0, 0], ["Rh", "1e", 0.5, 0.5, 0], ["O", "2i", 0.1627, 0.6519, 0.9076], ["O", "2i", 0.3001, 0.1985, 0.0072], ["O", "2i", 0.3033, 0.2001, 0.5091]], "relaxed_in": "r²SCAN+U (U = 2.3 eV on Co)", "starting_structure": "a calculated one from the Alexandria database"}, "ground_state": {"method": "r²SCAN+U", "program": "our DFT code", "energy_above_hull_meV_per_atom": 73, "magnetic_order": "antiferromagnetic", "kind_of_order_is_decided_in_this_method": false}, "notes_on_the_results": {"notes": ["The imaginary modes weren't calculated again with more k-points, although too few can make one where the bands are steep.", "There are imaginary modes at 2 of the 8 wavevectors that were calculated. The lowest calculated mode is 121i cm⁻¹ at q = (1/2, −1/2, 0). It has 61% of its kinetic energy on O and 39% on Ca. O moves furthest. So the crystal, as calculated, would distort at 0 K, unless zero-point motion prevents it. Heat can make such a structure stable, which harmonic phonons can't show.", "At Γ the optical modes are at 97, 106, 107, 118, 133, 134, 143, 146, 157, 160, 167, 177, 184, 195, 202, 213, 221, 223, 225, 233, 248, 258, 263, 265, 273, 282, 292, 293, 304, 305, 314, 342, 346, 356, 358, 370, 378, 379, 387, 401, 409, 410, 432, 442, 447, 455, 499, 561, 561, 568, 569, 578, 583, 605, 613, 669 and 703 cm⁻¹.", "On the zone's boundary, where a wave doubles the cell, the lowest mode at each point is 121i cm⁻¹ at q = (1/2, −1/2, 0), 23i cm⁻¹ at q = (1/2, −1/2, 1/4), 37 cm⁻¹ at q = (0, 1/2, 0), 47 cm⁻¹ at q = (1/2, 0, 0), 63 cm⁻¹ at q = (1/2, 0, −1/4), 65 cm⁻¹ at q = (0, 0, 1/4) and 67 cm⁻¹ at q = (0, 1/2, −1/4).", "The sums over the modes don't count as values, since they need every mode to be real. With every imaginary mode, which is 0.7% of all, taken as a real one of the same size, the sums over the zone give a mean frequency of 319 cm⁻¹, a zero-point energy of 59.3 meV per atom, and at 298 K an entropy of 20.9 and a heat capacity of 20.1 J/(K·mol of atoms). The lowest gap in the spectrum runs from 636 to 666 cm⁻¹.", "It's calculated as a metal, without LO–TO splitting, so if the real crystal has a gap, the top of each band of modes may be too low.", "The forces are those of its calculated antiferromagnetic order at 0 K.", "The dispersion's lines are in the reciprocal axes of the conventional cell, and run from Γ up to the wave that doubles the cell in which modes are counted, so each point also has the modes that are folded onto it. A point with * is interpolated, which is least sure for the lowest branches, and can make a real mode imaginary.", "The remaining notes are on the crystal's structure and ground state.", "The magnetic order is undecided, since the lowest states are too close to rank with confidence.", "In its magnetic order, a distortion shifts atoms by up to 0.02 Å, which is averaged out in the structure that is given.", "The crystal comes out as a metal with its U, which suits insulators: a U favours moments, and an order of charges or orbitals that would open a gap can be missed.", "The ground state leaves out spin–orbit coupling, which is strong on Rh, and can change or remove the moments, and with them the order and any gap."]}, "run_times": {"this_property": ["Our DFT code, r²SCAN+U single point, 273 runs (spin-polarised): from 54 s (40 atoms, 96 k-points) to 3.9 min (80 atoms, 48 k-points) on 16 vCPUs, summing to 11 h.", "phonopy, phonon spectrum and thermal properties from given force constants (20 atoms): 3 s on 4 vCPUs (AMD EPYC).", "phonopy, phonon density of states from given force constants (20 atoms): 2 s on 4 vCPUs (AMD EPYC).", "phonopy, phonon dispersion from given force constants (20 atoms): 1 s on 4 vCPUs (AMD EPYC).", "Together these used 172 vCPU-hours."]}}